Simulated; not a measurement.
{"formula": "MoPt4", "space_group": "I4/m", "property": "relaxed structure and formation energy", "method": {"name": "r²SCAN", "program": "our DFT code", "known_error": "On alloys and other crystals with few anions or none in our tests, it missed measured formation enthalpies by 0.05 eV per atom and volumes by 1.5% on average. Its competing phases and elements may have used any of our builds. Put on one zero, their energies agreed within 0.13 meV per atom in nine of ten, but about one magnetic run in fifty ended in another state."}, "notes": ["A learned potential took the relaxation's first steps, and DFT finished it. No distortion of lower symmetry was looked for, except any that an order of spins or orbitals brings, so the crystal may be unstable against one.", "The values with spin–orbit coupling rest on a further run, with no atom moved. All the others leave it out. In our tests on six compounds, our DFT code and VASP differed by 0.01 eV per atom on average in the coupling's effect on the formation energy.", "The hull is built from a list of measured and predicted phases of these elements, in the same method. Most of those were relaxed by a learned potential and then loosely by DFT, which in a few left the potential's cell as it was.", "In our tests the cohesive energies of 22 transition metals missed by 0.4 eV per atom on average, and a compound carries its elements' errors in proportion.", "The states at the Fermi level are averaged over about 0.1 eV.", "The formation energy is relative to bcc Mo and fcc Pt."], "values": {"formation_energy_eV_per_atom": -0.279, "energy_above_hull_meV_per_atom": 0, "cohesive_energy_eV_per_atom": 5.95, "band_gap_eV": 0.0, "states_at_fermi_level_per_eV_per_atom": 0.82, "unenhanced_sommerfeld_coefficient_mJ_per_K2_per_mol_of_atoms": 1.94, "density_g_per_cm3": 19.16, "volume_Å3_per_atom": 15.19, "magnetic_order": "none", "formation_energy_with_spin_orbit_eV_per_atom": -0.266, "band_gap_with_spin_orbit_eV": 0.0, "states_at_fermi_level_with_spin_orbit_per_eV_per_atom": 0.79, "dimensions_of_bonding": 3, "is_polar": false, "nearest_neighbours_Å": {"Pt–Pt": 2.74, "Mo–Pt": 2.76}, "neighbours": {"Mo": "12 Pt (8 at 2.76 and 4 at 2.79 Å) [cuboctahedron]", "Pt": "9 Pt at 2.74 to 2.86 Å and 3 Mo (2 at 2.76 and 1 at 2.79 Å) [cuboctahedron]"}, "shortest_distances_of_other_pairs_Å": {"Mo–Mo": 3.9}, "lowest_mixture_of_other_formulas": [{"formula": "MoPt8", "space_group": "I4/mmm", "share_of_atoms": 0.6, "formation_energy_eV_per_atom": -0.194, "structure_is_from": "Alexandria"}, {"formula": "MoPt2", "space_group": "Immm", "share_of_atoms": 0.4, "formation_energy_eV_per_atom": -0.387, "structure_is_from": "the Materials Project"}], "energy_above_that_mixture_meV_per_atom": -8}, "structure": {"cell": {"a": 6.239, "c": 3.903}, "sites": [["Mo", "2a", 0, 0, 0], ["Pt", "8h", 0.2052, 0.3973, 0]], "relaxed_in": "r²SCAN", "before_relaxation": {"source": "a calculated one, made by putting other elements into a structure from the Materials Project or the Crystallography Open Database and relaxing it with the learned potential PET-OMat", "space_group": "I4/m", "cell": {"a": 6.286, "c": 3.914}, "sites": [["Mo", "2a", 0, 0, 0], ["Pt", "8h", 0.2053, 0.3963, 0]]}}, "notes_on_the_results": {"notes": ["Learned potentials relaxed some other structures of this formula and put them higher, and DFT didn't calculate them. The nearest is in space group R-3m, and is estimated to lie about 155 meV per atom higher.", "The relaxed crystal is itself among the listed phases, one built by analogy.", "No lower state came from starting with parallel or opposed spins."]}, "run_times": {"relaxation_and_ground_state": ["The learned potential PET-MAD, first guess at the structure, which DFT may not use (5 atoms): 10 s on 4 vCPUs (Intel Xeon).", "Our DFT code, r²SCAN single point, 15 runs: from 4 s (5 atoms, 108 k-points, spin-polarised) to 54 s (10 atoms, 192 k-points, spin-polarised, light settings) on 4 vCPUs, summing to 3.6 min.", "Our DFT code, r²SCAN relaxation (5 atoms, 500 k-points, 4 steps): 14 s on 4 vCPUs (Intel Xeon Platinum 8259CL).", "Our DFT code, r²SCAN single point with band energies (5 atoms, 640 k-points, bands at 411 k-points): 24 s on 4 vCPUs (Intel Xeon 6975P-C).", "Our DFT code, r²SCAN single point with density of states (5 atoms, 360 k-points, 2,880-point k-mesh for the density of states): 18 s on 4 vCPUs (Intel Xeon Platinum 8375C).", "Our DFT code, r²SCAN+SOC single point with density of states (5 atoms, 360 k-points, 2,880-point k-mesh for the density of states): 56 s on 4 vCPUs (Intel Xeon 6975P-C).", "Together these used 23 vCPU-minutes."]}}